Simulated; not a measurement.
{"formula": "Lu5Co4Si14", "space_group": "P2_1/c", "property": "orbital make-up of the electronic states", "method": {"name": "r²SCAN, with Löwdin's projections of the states", "program": "our DFT code", "known_error": "In our tests on 61 crystals, our DFT code and VASP agreed within 0.05 eV on a centre and 1 point on a share nine times in ten, but another choice of orbitals often changes a share by 10 to 60% of itself, and typically moves a centre by 0.1 eV, or by 0.3 for an early metal's d and 0.7 for a metal's p."}, "notes": ["Our DFT code projects the states on free atoms' orbitals, made orthogonal by Löwdin's method, and our own script averages over energy, so counts and shares are approximate.", "A shell's centre is the mean energy of the middle 80% of its filled states, over all its element's atoms, and its marks are the means around their 10% and 90% points. Its count includes its share of the bonds, so a formally empty shell has one too.", "Energies are from the Fermi level, and states are counted down to −12 eV, or −17 for Lu 5d and Si 3p. A shell may have gaps between its marks, so its centre is a mean and needn't be a level. Weight in a distant band can pull a mark far out, and the centre too.", "Densities of states are of both spins, and are converged to about 5%, except beside narrow peaks and in dips. Those at the Fermi level are averaged over about 0.1 eV, so beside a steep edge they take in its tail.", "The rest of the states lies in shells that aren't named, such as most elements' outer s, or in no orbital, as between the atoms. Most metals' empty p shells aren't projected on, so their neighbours' counts and shares take in part of that weight.", "The d shell of Lu is wide enough to take in part of the neighbours' states, so its weight in the filled states and at the Fermi level can be too high.", "r²SCAN puts Lu's filled 4f levels too high, so their centre is too shallow.", "These states are calculated without spin–orbit coupling, which would split Lu 4f.", "The remaining notes are on the crystal's structure and ground state.", "r²SCAN can give a metal moments that are too large, or that the real one lacks, and can choose the wrong order."], "caution": "The crystal's structure or ground state is in some doubt; see the notes after the results.", "values": {"filled_shells": {"Lu 5d": {"electrons_per_atom": 2.5, "centre_eV": -3.34, "lower_mark_eV": -8.8, "upper_mark_eV": -0.5}, "Lu 4f": {"electrons_per_atom": 14.0, "centre_eV": -4.62, "lower_mark_eV": -4.7, "upper_mark_eV": -4.5}, "Co 3d": {"electrons_per_atom": 8.0, "centre_eV": -2.3, "lower_mark_eV": -4.2, "upper_mark_eV": -0.9}, "Si 3p": {"electrons_per_atom": 2.8, "centre_eV": -3.99, "lower_mark_eV": -8.7, "upper_mark_eV": -1.2}}, "states_at_the_fermi_level_per_eV_per_atom": 0.27, "mean_states_per_eV_per_atom_in_ranges_from_the_fermi_level": {"−1.5 to 0 eV": 0.49, "−0.3 to 0 eV": 0.34, "0 to 0.3 eV": 0.26, "0 to 1.5 eV": 0.27}, "shares_at_the_fermi_level_percent": {"Lu 5d": 32, "Co 3d": 31, "Si 3p": 30, "the rest": 8}, "states_at_the_fermi_level_per_eV_per_atom_of_its_element": {"Lu 5d": 0.4, "Lu 4f": 0.003, "Co 3d": 0.47, "Si 3p": 0.13}}, "structure": {"cell": {"a": 12.201, "b": 7.692, "c": 7.638, "beta": 98.8}, "sites": [["Lu", "2a", 0, 0, 0], ["Lu", "4e", 0.3651, 0.2481, 0.3422], ["Lu", "4e", 0.3654, 0.7491, 0.3399], ["Co", "4e", 0.0003, 0.6275, 0.8718], ["Co", "4e", 0.25, 0.5002, 0.5608], ["Si", "4e", 0.0001, 0.1648, 0.3354], ["Si", "4e", 0.178, 0.2266, 0.5499], ["Si", "4e", 0.1783, 0.0058, 0.7693], ["Si", "4e", 0.1786, 0.5059, 0.8175], ["Si", "4e", 0.1782, 0.7264, 0.038], ["Si", "4e", 0.4395, 0.0005, 0.1087], ["Si", "4e", 0.4413, 0.0003, 0.6125]], "relaxed_in": "r²SCAN", "starting_structure": "a calculated one from the Materials Project"}, "ground_state": {"method": "r²SCAN", "program": "our DFT code", "energy_above_hull_meV_per_atom": 0, "magnetic_order": "ferromagnetic", "kind_of_order_is_decided_in_this_method": false}, "notes_on_the_results": {"notes": ["Within 1.5 eV of the Fermi level the density of states, per eV and atom and averaged over about 0.1 eV, is highest (0.80) at the lower end of that range. Within 1.5 eV of the Fermi level it is lowest (0.22) at +0.90 eV.", "The remaining notes are on the crystal's structure and ground state.", "The magnetic order is undecided, since the lowest states are too close to rank with confidence."]}, "run_times": {"this_property": ["Our DFT code, r²SCAN single point with density of states (46 atoms, 75 k-points, 486-point k-mesh for the density of states, spin-polarised): 17 min on 16 vCPUs (Intel Xeon)."]}}